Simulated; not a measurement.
{"formula": "W4Pt5Cu", "space_group": "P4/mmm", "property": "relaxed structure and formation energy", "method": {"name": "r²SCAN", "program": "our DFT code", "known_error": "On alloys and other crystals with few anions or none in our tests, it missed measured formation enthalpies by 0.05 eV per atom and volumes by 1.5% on average. Its competing phases and elements may have used any of our builds. Put on one zero, their energies agreed within 0.13 meV per atom in nine of ten, but about one magnetic run in fifty ended in another state."}, "notes": ["A learned potential took the relaxation's first steps, and DFT finished it. No distortion of lower symmetry was looked for, except any that an order of spins or orbitals brings, so the crystal may be unstable against one.", "The values with spin–orbit coupling rest on a further run, with no atom moved. All the others leave it out. In our tests on six compounds, our DFT code and VASP differed by 0.01 eV per atom on average in the coupling's effect on the formation energy.", "The hull is built from a list of measured and predicted phases of these elements, in the same method. Most of those were relaxed by a learned potential and then loosely by DFT, which in a few left the potential's cell as it was.", "In our tests the cohesive energies of 22 transition metals missed by 0.4 eV per atom on average, and a compound carries its elements' errors in proportion.", "The states at the Fermi level are averaged over about 0.1 eV.", "A label such as W1 counts that element's sites, in the structure's order.", "The formation energy is relative to bcc W, fcc Pt and fcc Cu.", "Our list of phases has no other structure of this formula, so none was compared."], "values": {"formation_energy_eV_per_atom": -0.206, "energy_above_hull_meV_per_atom": 59, "cohesive_energy_eV_per_atom": 6.62, "band_gap_eV": 0.0, "states_at_fermi_level_per_eV_per_atom": 0.57, "unenhanced_sommerfeld_coefficient_mJ_per_K2_per_mol_of_atoms": 1.34, "density_g_per_cm3": 19.76, "volume_Å3_per_atom": 14.91, "magnetic_order": "none", "formation_energy_with_spin_orbit_eV_per_atom": -0.19, "band_gap_with_spin_orbit_eV": 0.0, "states_at_fermi_level_with_spin_orbit_per_eV_per_atom": 0.57, "dimensions_of_bonding": 3, "is_polar": false, "nearest_neighbours_Å": {"Pt–Cu": 2.68, "Pt–Pt": 2.73, "W–Pt": 2.73, "W–W": 2.73}, "neighbours": {"W1": "4 W at 2.73 Å and 8 Pt at 2.82 Å [cuboctahedron]", "W2": "8 Pt (4 at 2.73 and 4 at 2.84 Å) and 4 W at 2.73 Å [cuboctahedron]", "Pt1": "4 Pt at 2.73 Å and 8 W at 2.82 Å [cuboctahedron]", "Pt2": "4 Pt at 2.73 Å and 8 W (4 at 2.82 and 4 at 2.84 Å) [cuboctahedron]", "Pt3": "4 Cu at 2.68 Å, 4 W at 2.73 Å and 4 Pt at 2.73 Å [cuboctahedron]", "Cu": "8 Pt at 2.68 Å and 4 Cu at 2.73 Å [cuboctahedron]"}, "shortest_distances_of_other_pairs_Å": {"W–Cu": 3.79}, "lowest_mixture_of_other_formulas": [{"formula": "WPt2", "space_group": "Immm", "share_of_atoms": 0.7, "formation_energy_eV_per_atom": -0.348, "structure_is_from": "the Materials Project"}, {"formula": "W", "share_of_atoms": 0.167}, {"formula": "PtCu3", "space_group": "Pm-3m", "share_of_atoms": 0.133, "formation_energy_eV_per_atom": -0.158, "structure_is_from": "the Materials Project"}], "energy_above_that_mixture_meV_per_atom": 59}, "structure": {"cell": {"a": 2.733, "c": 19.962}, "sites": [["W", "2g", 0, 0, 0.1031], ["W", "2g", 0, 0, 0.3101], ["Pt", "1c", 0.5, 0.5, 0], ["Pt", "2h", 0.5, 0.5, 0.2062], ["Pt", "2h", 0.5, 0.5, 0.4068], ["Cu", "1b", 0, 0, 0.5]], "relaxed_in": "r²SCAN", "before_relaxation": {"source": "a calculated one from the Alexandria database", "space_group": "P4/mmm", "cell": {"a": 2.762, "c": 20.077}, "sites": [["W", "2g", 0, 0, 0.1029], ["W", "2g", 0, 0, 0.3094], ["Pt", "1c", 0.5, 0.5, 0], ["Pt", "2h", 0.5, 0.5, 0.2057], ["Pt", "2h", 0.5, 0.5, 0.4058], ["Cu", "1b", 0, 0, 0.5]]}}, "notes_on_the_results": {"notes": ["No lower state came from starting with parallel or opposed spins."]}, "run_times": {"relaxation_and_ground_state": ["The learned potential PET-MAD, first guess at the structure, which DFT may not use (10 atoms): 14 s on 4 vCPUs (Intel Xeon).", "Our DFT code, r²SCAN single point, 9 runs (10 atoms): from 15 s (72 k-points, spin-polarised) to 28 s (242 k-points, spin-polarised, light settings) on 4 vCPUs, summing to 2.9 min.", "Our DFT code, r²SCAN single point, 5 runs (20 atoms, spin-polarised, light settings): from 9 s (121 k-points) to 25 s (128 k-points) on 16 vCPUs, summing to 69 s.", "Our DFT code, r²SCAN relaxation (10 atoms, 242 k-points, 5 steps): 24 s on 4 vCPUs (Intel Xeon).", "Our DFT code, r²SCAN single point with band energies (10 atoms, 288 k-points, bands at 167 k-points): 9 s on 16 vCPUs (Intel Xeon).", "Our DFT code, r²SCAN single point with density of states (10 atoms, 162 k-points, 1,296-point k-mesh for the density of states): 23 s on 4 vCPUs (AMD EPYC).", "Our DFT code, r²SCAN+SOC single point with density of states (10 atoms, 162 k-points, 1,296-point k-mesh for the density of states): 28 s on 16 vCPUs (Intel Xeon).", "Together these used 44 vCPU-minutes."]}}